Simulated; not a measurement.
{"formula": "NaWCl6", "space_group": "C2/c", "property": "magnetic ground state among collinear orders", "method": {"name": "r²SCAN+U+rVV10 (U = 3 eV on W)", "program": "dft", "known_error": "On oxides and halides with a U in our tests, it told rightly whether a magnet has a net moment or is an antiferromagnet in 158 of 184, missed measured ordered moments by 0.3 μB on average, and gave an order to 10 of 11 that really have none. Its competing phases and elements may have used any of our builds. Put on one zero, their energies agreed within 0.13 meV per atom in nine of ten, but about one magnetic run in fifty ended in another state."}, "notes": ["The moments are spins alone, and a site's is that within a sphere whose radius is about 0.4 of its atom's shortest bond. That holds only a third to three quarters of a 4d or 5d ion's spin.", "The values with spin–orbit coupling rest on a further run, with no atom moved and the spins started along c. All the others leave it out.", "The magnetic orders were compared without spin–orbit coupling, which is strong on W, and can change which is lowest.", "A U can give moments to a compound with one d electron that really has none, as it does the metal SrVO₃, and VO₂, whose ions really pair."], "caution": "Some of these results are doubtful; see the notes after them.", "structure": {"cell": {"a": 9.309, "b": 8.988, "c": 9.698, "beta": 88.93}, "sites": [["Na", "4e", 0, 0.5084, 0.25], ["W", "4c", 0.25, 0.25, 0], ["Cl", "8f", 0.0213, 0.1826, 0.0688], ["Cl", "8f", 0.1805, 0.5034, -0.0004], ["Cl", "8f", 0.1846, 0.2275, 0.7676]], "relaxed_in": "r²SCAN+U+rVV10 (U = 3 eV on W)", "starting_structure": "a calculated one from the Alexandria database"}, "values": {"magnetic_order": "antiferromagnetic", "kind_of_order_is_decided_in_this_method": true, "net_moment_μB_per_formula_unit": 0.0, "site_moments_μB": {"W": [0.63, -0.63]}, "with_spin_orbit": {"sizes_of_spin_moments_μB": {"W": 0.61}}, "without_it_on_the_same_k_points": {"sizes_of_spin_moments_μB": {"W": 0.63}}, "list_of_orders": [{"order": "the ground state's order (spins opposed in none of the W–W pairs at 6.47 Å, all at 6.61 Å and all at 6.66 Å)", "energy_meV_per_magnetic_atom": -3.8}, {"order": "spins opposed in all of the W–W pairs at 6.47 Å, all at 6.61 Å and none at 6.66 Å", "energy_meV_per_magnetic_atom": -3.7}, {"order": "spins opposed in half of the W–W pairs at 6.47 Å, half at 6.61 Å and none at 6.66 Å", "energy_meV_per_magnetic_atom": -2.0}, {"order": "spins opposed in none of the W–W pairs at 6.47 Å, half at 6.61 Å and half at 6.66 Å", "energy_meV_per_magnetic_atom": -1.9}, {"order": "parallel spins", "energy_meV_per_magnetic_atom": 0}]}, "ground_state": {"method": "r²SCAN+U+rVV10", "program": "dft", "energy_above_hull_meV_per_atom": 17}, "notes_on_the_results": {"notes": ["By their coarse meshes of k-points, the list's energies can be several meV off.", "The crystal's relaxation moved far from the starting structure.", "Spins are parallel out to 6.47 Å, and opposed in all of the W–W pairs at 6.61 Å and in all at 6.66 Å. The spins form alternating (001) layers, 4.8 Å apart. With its spins parallel, the net moment is 1.00 μB per formula unit, which counts the spin outside the spheres too.", "This is the lowest state found from 15 collinear starts. The list's distances and energies, per W, are from rougher runs with fewer k-points, on the structure relaxed from parallel spins. With the full k-points, and relaxed only where that promised a gain, this state lies 3.8 meV per W below parallel spins. Relaxing this order promised next to no gain, so its structure is the one to which the parallel start relaxed. The list leaves out further states, from −1.9 up.", "The electrons with a U may settle in several states, and this is the lowest that a search found in this cell.", "The gap in r²SCAN+U+rVV10 may be too narrow, but a U on Mo or W can also open a gap in a crystal that is really a metal."]}}